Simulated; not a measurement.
{"fragment": "NO", "formula": "NO", "face": "HfSi(210)", "about": "Part of a network of reactions for the thermal atomic layer deposition of HfSi on itself. The slab was cut from the crystal at rev-vdW-DF2's lattice (a = 6.878, b = 3.778, c = 5.234 Å), and is 6.0 Å thick, with its lowest 42% of atoms held and Si outermost. In rev-vdW-DF2 it had the lowest surface energy of 39 endings of 9 low-index faces that aren't polar, each in its smallest cell, at chemical potentials midway between those of the film's equilibria with its two neighbouring solids. In rev-vdW-DF2's tests of this slab with Cl, CO and an adatom, a finer k-mesh than the energies' moved an energy of adsorption by up to 0.004 eV (0.2%), a wider cell (where the site was the same) by 0.009 eV (0.5%), and more held layers by 0.07 eV (4.1%), where the percentages are of those energies' mean size.", "method": "Plane-wave PAW DFT. rev-vdW-DF2 made the structures and vibrations, from starts that learned potentials proposed, and r²SCAN+rVV10, optB88-vdW and RPBE are single points on those structures. optB88-vdW is close kin to rev-vdW-DF2, so their agreement shows little, and RPBE has no dispersion, so it binds large fragments too weakly. A star marks what is adsorbed. Each fragment is alone in its cell on a clean face, where a film that grows is crowded and rough. Energies are electronic, with no zero-point energy unless they say so. The slab is Hf24Si24, with its lowest 20 atoms held, in a cell of 1.07 nm² by 20 Å, with a dipole correction. Its k-mesh is 2×2 shifted for structures and 3×3 for energies, which are extrapolated from a Gaussian smearing of 0.2 eV. Each energy had a search for lower electronic states. rev-vdW-DF2's also tested for a magnet, and the other methods have spin only where it found one. Free molecules and solids were relaxed in rev-vdW-DF2 too, in cells and meshes of their own, and each method has one cutoff for them and the slab. Atoms count as bonded within 1.22 times the sum of their covalent radii plus 0.1 Å, and hollows of different stacking aren't told apart. Wavenumbers are with the slab held still, so by the reduced mass the stretch of a bond to one of its atoms is too low, by up to about half where that atom is much the lighter.", "search": "The learned potential PET-MAD relaxed 40 starts, which were made by docking it at random sites. It then tried 16 changes to the lowest. Another learned potential relaxed 48 more starts. DFT relaxed 4 of the proposed structures.", "known_errors": ["Against 9 binding energies of H, O and small molecules on Ru, Rh and Ir, derived from measurements, the mean absolute error was 0.33 eV (29% of the mean size) in rev-vdW-DF2, 0.49 (43%) in r²SCAN+rVV10, 0.33 (29%) in optB88-vdW and 0.29 (25%) in RPBE. In rev-vdW-DF2, all of them were too strong. RPBE's error is mostly that of NH₃ and two alkanes, which it binds too weakly or not at all. In rev-vdW-DF2, 7 differences between them of over 0.2 eV (0.61 on average) were 25% off, and 100% had the right sign. So rev-vdW-DF2 missed our pass mark (0.2 eV and 25%, with differences under 50% off and 85% right in sign). Trends between faces are barely tested. No measured case had a halogen, a precursor or a large ligand, or was on Mo or a compound.", "A random 75 early fragments were searched again, about three times as hard and from another seed. In rev-vdW-DF2 that found a state over 0.1 eV lower (3% of a mean formation energy) in 6 of them, by at most 0.8 eV. The larger ones among them had had about 50 to 65 starts on PET-MAD, where later ones have 112."], "first_starts_that_became_something_else_on_PET-MAD": {"N* + O*": 3}, "adsorption_energy_eV": {"reaction": "NO(g) → NO*", "unpaired_electrons_in_the_gas": 1, "rev-vdW-DF2": -3.35, "r²SCAN+rVV10": -3.39, "optB88-vdW": -3.38, "RPBE": -2.52, "range": "0.87 eV, 28% of their mean size (0.04 eV without RPBE)", "signs": "agree"}, "formation_energy_eV": {"reaction": "NH3(g) + H2O(g) → NO* + 2.5 H2(g)", "rev-vdW-DF2": 0.86, "r²SCAN+rVV10": 1.07, "optB88-vdW": 0.71, "RPBE": 1.57, "range": "0.86 eV, 82% of their mean size (0.36 eV without RPBE)", "signs": "agree"}, "desorption": {"about": "Whole, by detailed balance with an ideal gas, assuming that every collision sticks with no barrier, on 15 sites a nm². It may react sooner. The adsorbate's atoms vibrate harmonically on a rigid slab, with imaginary modes and those under 50 cm⁻¹ raised to that, which understates the entropy of what is loosely bound.", "°C": [200, 300, 400], "rev-vdW-DF2_zero_point_change_on_adsorbing_eV": 0.06, "free_energy_of_adsorption_at_10_Pa_eV": {"rev-vdW-DF2": [-2.08, -1.82, -1.56], "r²SCAN+rVV10": [-2.12, -1.85, -1.6], "optB88-vdW": [-2.11, -1.85, -1.59], "RPBE": [-1.25, -0.99, -0.73]}, "log10_rate_constant_per_s": {"rev-vdW-DF2": [-18.0, -11.9, -7.6], "r²SCAN+rVV10": [-18.4, -12.2, -7.9], "optB88-vdW": [-18.3, -12.2, -7.8], "RPBE": [-9.1, -4.6, -1.4], "range": [9.3, 7.6, 6.5], "range_without_RPBE": [0.4, 0.3, 0.3]}}, "in_rev-vdW-DF2": {"bonded": "N to 2 Hf and 1 Si; O to 1 Hf", "bonds_to_the_slab_Å": {"N1–Si(s)": [1.82], "N1–Hf(s)": [2.14, 2.26], "O2–Hf(s)": [2.02]}, "own_bonds_Å": {"N1–O2": 1.44}, "bader_charge_e": -1.82, "bader_charges_e": {"N1": -1.14, "O2": -0.68}, "work_function_eV": {"clean": 4.4, "with_it": 4.84}, "d_band_centre_of_the_bonded_atoms_when_clean_eV": 1.43, "largest_move_of_a_slab_atom_Å": 0.23, "wavenumbers_cm-1": "196 302 395 480 538 873", "poses_and_their_eV_above_it_on_the_structures_mesh": [["N to 2 Hf and 1 Si; O to 1 Hf", 0.0], ["N to 2 Hf and 1 Si; O to 1 Hf", 0.25], ["N to 2 Hf and 1 Si; O to 1 Hf", 0.27]], "structure_Å": "N1 0.00 0.00 0.72; O2 -1.17 -0.06 1.54; Hf(s) 0.92 -1.21 -0.79; Hf(s) -2.03 0.13 -0.27; Si(s) 0.29 1.66 0.04"}, "run_times": ["a search for a fragment's poses with the learned potential PET-MAD (50 atoms): 80 s on 16 vCPUs (AMD EPYC).", "relaxations with a learned potential, and not DFT (50 atoms): 6 s on one shared H100.", "rev-vdW-DF2 relaxation of a slab, 5 runs (48 to 50 atoms): 32 to 124 s each on 16 vCPUs (AMD EPYC, Intel Xeon).", "rev-vdW-DF2 single point on a slab, with a search for lower electronic states, 3 runs (48 to 50 atoms): 19 to 487 s each on 16 vCPUs (AMD EPYC, Intel Xeon).", "r²SCAN+rVV10 single point on a slab, with a search for lower electronic states, 2 runs (48 to 50 atoms): 156 to 219 s each on 16 vCPUs (Intel Xeon).", "optB88-vdW single point on a slab, with a search for lower electronic states, 2 runs (48 to 50 atoms): 36 to 86 s each on 16 vCPUs (Intel Xeon).", "RPBE single point on a slab, with a search for lower electronic states, 2 runs (48 to 50 atoms): 28 to 66 s each on 16 vCPUs (AMD EPYC, Intel Xeon).", "rev-vdW-DF2 force constants of an adsorbate by finite differences in the DFT code (50 atoms): 226 s on 16 vCPUs (Intel Xeon)."]}